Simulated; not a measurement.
{"series": "Responses to fields and strains: ZrO2 with 2 X on cation sites and 2 anion vacancies, in a cell of 32 formula units, as a (001) film at 0% strain", "what_changes": "the element X", "about": "These values are gathered from the members' own records, and the series may have further members that aren't given here. A pair of members is compared in the methods that have both. The methods disagree on it if two put it in opposite orders, each by more than any stated margin, and it's otherwise too close to tell if one is within that margin. Signs are counted likewise. A percentage is null where the mean size is within the margin. Agreement between methods doesn't show that they're right.", "quantities": [{"quantity": "the polar phase's static permittivity normal to the film", "methods_and_checks": ["DFT, for one domain at 0 K, from structures that the learned potential PET-MAD proposed. Each functional has its own relaxations. Against measurements, the static permittivity of stress-free cells in r²SCAN+rVV10 had errors of −31 to +145% (8 values) in HfO2 and its alloys and −11 to +27% (6 values) in ZrO2 and its alloys."], "members": [{"member": "Sr", "r²SCAN+rVV10": 28.8, "r²SCAN": 29.7, "PBEsol": 29.6, "LDA": 28.3}, {"member": "Mg", "note": "In r²SCAN+rVV10 the polar cell lies 27% of the way from the pure phase to the tetragonal phase, so its piezoelectric constants can be far from an undistorted one's. The polar phase's ions don't respond linearly to fields of ±1 MV/cm in r²SCAN+rVV10, so its linear values may hold only for much smaller ones.", "r²SCAN+rVV10": 51.5, "r²SCAN": 43.8, "PBEsol": 42.7}, {"member": "Ca", "note": "In every method the polar cell lies 41 to 42% of the way from the pure phase to the tetragonal phase, so its piezoelectric constants can be far from an undistorted one's.", "r²SCAN+rVV10": 38.8, "r²SCAN": 39.1, "PBEsol": 38.7}, {"member": "Ba", "r²SCAN+rVV10": 29.1, "r²SCAN": 30.5, "PBEsol": 30.3, "LDA": 28.3}], "agreement": {"margin": 0.4, "all methods": {"on_each_member's_sign": {"agree": 4, "disagree": 0}, "on_each_pair's_order": {"agree": 5, "disagree": 0, "too_close_to_tell": 1}}, "r²SCAN against r²SCAN+rVV10": {"on_each_member's_sign": {"agree": 4, "disagree": 0}, "on_each_pair's_order": {"agree": 5, "disagree": 0, "too_close_to_tell": 1}, "mean_difference": -1.28, "mean_absolute_difference_as_percent_of_the_mean_size": 7.0, "mean_absolute_difference_in_changes_between_members_as_percent_of_their_mean_size": 35.9}, "PBEsol against r²SCAN+rVV10": {"on_each_member's_sign": {"agree": 4, "disagree": 0}, "on_each_pair's_order": {"agree": 5, "disagree": 0, "too_close_to_tell": 1}, "mean_difference": -1.72, "mean_absolute_difference_as_percent_of_the_mean_size": 7.4, "mean_absolute_difference_in_changes_between_members_as_percent_of_their_mean_size": 39.7}, "LDA against r²SCAN+rVV10": {"on_each_member's_sign": {"agree": 2, "disagree": 0}, "on_each_pair's_order": {"agree": 0, "disagree": 0, "too_close_to_tell": 1}, "mean_difference": -0.65, "mean_absolute_difference_as_percent_of_the_mean_size": 2.2, "mean_absolute_difference_in_changes_between_members_as_percent_of_their_mean_size": null}}}, {"quantity": "the polar phase's e33, in C/m²", "methods_and_checks": ["DFT, for one domain at 0 K, from structures that the learned potential PET-MAD proposed. Each functional has its own relaxations. Signs are for an axis along the polarisation, as counted from the fluorite structure. This quantity wasn't checked against measurements in HfO2 or ZrO2."], "members": [{"member": "Sr", "r²SCAN": -1.38, "PBEsol": -1.45, "LDA": -1.73}, {"member": "Mg", "note": "In r²SCAN+rVV10 the polar cell lies 27% of the way from the pure phase to the tetragonal phase, so its piezoelectric constants can be far from an undistorted one's. The polar phase's ions don't respond linearly to fields of ±1 MV/cm in r²SCAN+rVV10, so its linear values may hold only for much smaller ones.", "r²SCAN": -0.22, "PBEsol": -0.38}, {"member": "Ca", "note": "In every method the polar cell lies 41 to 42% of the way from the pure phase to the tetragonal phase, so its piezoelectric constants can be far from an undistorted one's.", "r²SCAN": 0.16, "PBEsol": 0.17}, {"member": "Ba", "r²SCAN": -1.55, "PBEsol": -1.67, "LDA": -1.95}]}, {"quantity": "the polar phase's d33 with its plane clamped, in pm/V", "methods_and_checks": ["DFT, for one domain at 0 K, from structures that the learned potential PET-MAD proposed. Each functional has its own relaxations. Signs are for an axis along the polarisation, as counted from the fluorite structure. This quantity wasn't checked against measurements in HfO2 or ZrO2."], "members": [{"member": "Sr", "r²SCAN": -4.1, "PBEsol": -4.42, "LDA": -5.06}, {"member": "Mg", "note": "In r²SCAN+rVV10 the polar cell lies 27% of the way from the pure phase to the tetragonal phase, so its piezoelectric constants can be far from an undistorted one's. The polar phase's ions don't respond linearly to fields of ±1 MV/cm in r²SCAN+rVV10, so its linear values may hold only for much smaller ones.", "r²SCAN": -0.12, "PBEsol": -0.52}, {"member": "Ca", "note": "In every method the polar cell lies 41 to 42% of the way from the pure phase to the tetragonal phase, so its piezoelectric constants can be far from an undistorted one's.", "r²SCAN": 0.45, "PBEsol": 0.48}, {"member": "Ba", "r²SCAN": -4.94, "PBEsol": -5.48, "LDA": -6.18}]}, {"quantity": "the tetragonal phase's static permittivity normal to the film, with its fourfold axis in the film's plane", "methods_and_checks": ["DFT, for one domain at 0 K, from structures that the learned potential PET-MAD proposed. Each functional has its own relaxations. Against measurements, the static permittivity of stress-free cells in r²SCAN+rVV10 had errors of −31 to +145% (8 values) in HfO2 and its alloys and −11 to +27% (6 values) in ZrO2 and its alloys."], "members": [{"member": "Sr", "note": "In r²SCAN+rVV10, r²SCAN and PBEsol the tetragonal cell has distorted with the cell's own period, and only 44% of the Hf and Zr that could have eight bonds keep them. That can halve its permittivity. The other methods are in a less distorted form.", "r²SCAN+rVV10": 44.3, "r²SCAN": 40.9, "PBEsol": 40.9, "LDA": 84.6}, {"member": "Mg", "note": "In every method the tetragonal cell has distorted with the cell's own period, and only 71% of the Hf and Zr that could have eight bonds keep them. That can halve its permittivity.", "r²SCAN+rVV10": 43.1, "r²SCAN": 43.4, "PBEsol": 44.5}], "agreement": {"margin": 0.4, "all methods": {"on_each_member's_sign": {"agree": 2, "disagree": 0}, "on_each_pair's_order": {"agree": 0, "disagree": 1}}, "r²SCAN against r²SCAN+rVV10": {"on_each_member's_sign": {"agree": 2, "disagree": 0}, "on_each_pair's_order": {"agree": 0, "disagree": 1}, "mean_difference": -1.55, "mean_absolute_difference_as_percent_of_the_mean_size": 4.2, "mean_absolute_difference_in_changes_between_members_as_percent_of_their_mean_size": 308.3}, "PBEsol against r²SCAN+rVV10": {"on_each_member's_sign": {"agree": 2, "disagree": 0}, "on_each_pair's_order": {"agree": 0, "disagree": 1}, "mean_difference": -1.0, "mean_absolute_difference_as_percent_of_the_mean_size": 5.5, "mean_absolute_difference_in_changes_between_members_as_percent_of_their_mean_size": 400.0}}}, {"quantity": "the monoclinic phase's static permittivity normal to the film, with its long axis (when stress-free) along the film's normal and its twofold axis in the film's plane", "methods_and_checks": ["DFT, for one domain at 0 K, from structures that the learned potential PET-MAD proposed. Each functional has its own relaxations. Against measurements, the static permittivity of stress-free cells in r²SCAN+rVV10 had errors of −31 to +145% (8 values) in HfO2 and its alloys and −11 to +27% (6 values) in ZrO2 and its alloys."], "members": [{"member": "Sr", "r²SCAN+rVV10": 17.0, "r²SCAN": 17.5, "PBEsol": 17.6, "LDA": 16.5}, {"member": "Mg", "r²SCAN+rVV10": 16.2, "r²SCAN": 16.6, "PBEsol": 16.8}, {"member": "Ca", "r²SCAN+rVV10": 16.4, "r²SCAN": 16.8, "PBEsol": 17.0}, {"member": "Ba", "r²SCAN+rVV10": 17.5, "r²SCAN": 18.1, "PBEsol": 18.1, "LDA": 16.9}], "agreement": {"margin": 0.2, "all methods": {"on_each_member's_sign": {"agree": 4, "disagree": 0}, "on_each_pair's_order": {"agree": 5, "disagree": 0, "too_close_to_tell": 1}}, "r²SCAN against r²SCAN+rVV10": {"on_each_member's_sign": {"agree": 4, "disagree": 0}, "on_each_pair's_order": {"agree": 5, "disagree": 0, "too_close_to_tell": 1}, "mean_difference": 0.475, "mean_absolute_difference_as_percent_of_the_mean_size": 2.8, "mean_absolute_difference_in_changes_between_members_as_percent_of_their_mean_size": 15.6}, "PBEsol against r²SCAN+rVV10": {"on_each_member's_sign": {"agree": 4, "disagree": 0}, "on_each_pair's_order": {"agree": 5, "disagree": 0, "too_close_to_tell": 1}, "mean_difference": 0.6, "mean_absolute_difference_as_percent_of_the_mean_size": 3.6, "mean_absolute_difference_in_changes_between_members_as_percent_of_their_mean_size": 0.0}, "LDA against r²SCAN+rVV10": {"on_each_member's_sign": {"agree": 2, "disagree": 0}, "on_each_pair's_order": {"agree": 1, "disagree": 0}, "mean_difference": -0.55, "mean_absolute_difference_as_percent_of_the_mean_size": 3.2, "mean_absolute_difference_in_changes_between_members_as_percent_of_their_mean_size": 20.0}}}, {"quantity": "the tetragonal phase's static permittivity normal to the film, with its fourfold axis along the film's normal", "methods_and_checks": ["DFT, for one domain at 0 K, from structures that the learned potential PET-MAD proposed. Each functional has its own relaxations. Against measurements, the static permittivity of stress-free cells in r²SCAN+rVV10 had errors of −31 to +145% (8 values) in HfO2 and its alloys and −11 to +27% (6 values) in ZrO2 and its alloys."], "members": [{"member": "Ca", "note": "In every method the tetragonal cell has distorted with the cell's own period, and only 36 to 44% of the Hf and Zr that could have eight bonds keep them. That can halve its permittivity.", "r²SCAN": 30.0, "PBEsol": 30.8}, {"member": "Ba", "note": "In every method the tetragonal cell has distorted with the cell's own period, and only 31% of the Hf and Zr that could have eight bonds keep them. That can halve its permittivity. The tetragonal phase's ions don't respond linearly to fields of ±1 MV/cm in r²SCAN+rVV10, so its linear values may hold only for much smaller ones.", "r²SCAN": 28.3}]}]}